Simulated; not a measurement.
{"formula": "AgMg2InSe4", "space_group": "I-42m", "property": "point defect", "of": {"defect": "Mg vacancy"}, "method": {"name": "HSE06 supercell at one k-point, with the atoms held where r²SCAN+rVV10 left them after a search in PBEsol, and corrected for its size", "program": "VASP 6.6.1, with our DFT code for the band gap and the permittivities, and pydefect 0.10.1 for the correction", "known_error": "This sort of defect wasn't checked systematically, but donors' levels deeper than 0.1 eV were 0.3 eV from measured ones on average, and anion vacancies' 0.5 eV; it binds localised holes less deeply than our study in r²SCAN, by up to 2 eV in the widest gaps."}, "notes": ["Charges from +4 to −2 were calculated, in a supercell of 48 atoms whose images lie 11.2 Å apart. There, at one mean-value k-point, away from Γ, VASP relaxed 34 defect structures with PBEsol, and then, with r²SCAN+rVV10, the best at each charge that the defect held. A relaxation stops, often at its first step in the second functional, once it is predicted to gain under 4 meV more in the first or 8 meV in the second, and that gain is counted. One that runs out of steps may have up to 50 meV left. The size correction (after Kumagai and Oba) uses a static permittivity of 8.0 to 8.3 by axis.", "The remaining notes are on the crystal's structure and ground state.", "r²SCAN+rVV10 puts Cu's and Ag's filled d levels too high, so such a compound's gap is typically 0.6 to 1.1 eV too narrow, and can close."], "caution": "Some of these results are doubtful; see the notes after them.", "values": {"host_band_gap_eV": 2.21, "stable_charges": [2, 0, -1, -2], "further_charges_may_be_stable": true, "transition_levels": [{"charges": "+2/0", "above_valence_band_eV": 0.53, "below_conduction_band_eV": 1.68}, {"charges": "0/-1", "above_valence_band_eV": null, "below_conduction_band_eV": null}, {"charges": "-1/-2", "above_valence_band_eV": 1.02, "below_conduction_band_eV": 1.19}]}, "structure": {"cell": {"a": 6.051, "c": 11.708}, "sites": [["Ag", "2a", 0, 0, 0], ["Mg", "4d", 0, 0.5, 0.25], ["In", "2b", 0, 0, 0.5], ["Se", "8i", 0.2457, 0.2457, 0.371]], "relaxed_in": "r²SCAN+rVV10", "starting_structure": "a calculated one from the Alexandria database"}, "ground_state": {"method": "r²SCAN+rVV10", "program": "our DFT code", "energy_above_hull_meV_per_atom": 17, "magnetic_order": "none"}, "notes_on_the_results": {"notes": ["VASP then ran HSE06 on seven of the defect's structures and on the perfect cell, with the atoms held. Those are the states that were stable in r²SCAN or might become so, and the hybrid hasn't tested any other charge. The valence-band top is the perfect cell's highest level, moved by r²SCAN's step from its k-point to the true top, and the gap of 2.2 eV is HSE06's by our DFT code.", "A hybrid can put a charge's structures and spins in another order than r²SCAN+rVV10 does, and tends to favour bonds between anions. So any other one that r²SCAN+rVV10 had relaxed was to be repeated too, if by r²SCAN+rVV10's differences of energy it would come within 0.2 eV of being stable in HSE06, within 0.5 eV at a charge that HSE06 hadn't yet run, or within 0.8 eV where it has more such bonds than r²SCAN+rVV10's choice. That added three runs, at a charge of +2 and 0. For the charge of 0, a state with one more such bond and no unpaired electron lies 0.09 eV below the first one that HSE06 ran, and takes its place. r²SCAN+rVV10 had put it 0.11 eV above its own choice.", "As the Fermi level rises through the gap, the defect's charge goes from +2 to 0, then −1, then −2. (+2/0) lies 0.53 eV above the valence-band top and 1.68 eV below the conduction-band bottom. It takes more than one electron at once (negative U), and there the charge +1 lies 0.37 eV higher. (−1/−2) lies 1.02 eV above the valence-band top and 1.19 eV below the conduction-band bottom.", "At a charge of −2, its 4 nearest Se (at first 2.57 Å away) move about 0.2 Å inwards. At a charge of −1, with one unpaired electron and 43% of the atoms' spin on one Se, its 4 nearest Se (at first 2.57 Å away) move by up to 0.1 Å outwards and 0.3 Å inwards. At a charge of 0, its 4 nearest Se (at first 2.57 Å away) move by 0.2 to 0.7 Å inwards, and two Se have formed a bond of 2.41 Å. At a charge of +2, one Se atom nearby moves 3.3 Å, into the empty site, and then has 3 Se at 2.53 to 2.73 Å.", "With self-interaction taken out, the study in r²SCAN traps a hole 1.28 eV from the valence-band top, at a charge of −1. Methods can differ by half an eV or more on such a carrier, even on one structure.", "At a charge of +2, +1 and 0 at least one starting structure didn't settle, or rearranged the whole cell, and is left out. At a charge of 0 or above, the vacancy's holes can bond the anions around it in many ways. So further starting structures brought those anions together, or moved one towards the empty site. The most promising new structures, if any, were also relaxed in r²SCAN+rVV10, and count where it finds them clearly lower. A still lower one isn't ruled out.", "At a charge of +2 it has in effect become Se on Mg's site beside a vacancy of Se. No barrier to that change was calculated, so a plain vacancy may persist, with other levels. Only the nearest neighbours are listed, so longer bonds may be left out.", "The study in r²SCAN has these doubts, which the hybrid hasn't tested. With the Fermi level at the valence-band top, In on Mg's site and a distant vacancy of In together cost 0.7 eV less, so there this vacancy may turn into such a pair. With the Fermi level at the conduction-band bottom, Ag on Mg's site and a distant vacancy of Ag together may cost less, so there this vacancy may turn into such a pair.", "Separate calculations, on this crystal or similar ones, suggest that, at a charge of +1 or 0, the vacancy may have a lower structure than this search found, in which an atom of another element has left its own site for the empty one. So the values that this is estimated to change most aren't given, and others may be off by some tenths of an eV. The other values and notes are for the structures that were found, which may persist behind a barrier that wasn't calculated."]}, "run_times": {"this_property": ["Our DFT code, r²SCAN single point, 2 runs (8 atoms): 8 s (75 k-points) and 13 s (200 k-points) on 4 vCPUs (AMD EPYC).", "Our DFT code, r²SCAN single point with band energies, 3 runs (8 atoms): from 8 s (75 k-points, bands at 3 k-points) to 15 s (75 k-points, bands at 49 k-points) on 4 vCPUs (AMD EPYC), summing to 34 s.", "Our DFT code, HSE06 single point (8 atoms, 75 k-points): 34 s on 16 vCPUs (AMD EPYC).", "Our DFT code, r²SCAN DFPT Γ-point phonons, permittivity and Born charges with their ground state (8 atoms, 75 k-points, further k-points of its own for the field's response): 42 s on 16 vCPUs (AMD EPYC).", "pydefect, finite-size charge corrections, 48 runs: 2 to 4 s each on 4 vCPUs (AMD EPYC), summing to 2.0 min.", "Its runs, timed or not, include those on the perfect crystal, and the semilocal search for the defect's structures."]}}